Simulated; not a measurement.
{"formula": "NbV2Ga", "space_group": "P4/mmm", "property": "Bader charges", "method": {"name": "r²SCAN, with Bader's analysis of the density", "program": "our DFT code", "known_error": "In our tests on over 100 crystals, our DFT code's and VASP's mean charges of an element differed by 0.01 e in the median, and by about 0.3 e at most, in perchlorates, where our DFT code's match a calculation with all the electrons."}, "notes": ["A Bader charge is not an oxidation state: in a salt it's usually smaller, and in an alloy it also counts how the atoms share the space.", "Our own script averages the atoms' charges, and gives any maximum of the density on a bond between two like atoms of a non-metal or metalloid to those atoms.", "Electrons between the atoms, as in an electride, count as an atom's unless the density has a maximum there.", "The remaining notes are on the crystal's structure and ground state.", "r²SCAN can give a metal moments that are too large, or that the real one lacks, and can choose the wrong order.", "r²SCAN's large moments on V made several metals' volumes over 5% too large in our tests."], "values": {"mean_charges_e": {"Nb": 0.03, "V": 0.46, "Ga": -0.95}, "mean_basin_volumes_Å3": {"Nb": 17.5, "V": 12.6, "Ga": 17.9}}, "structure": {"cell": {"a": 4.257, "c": 3.351}, "sites": [["Nb", "1a", 0, 0, 0], ["V", "2e", 0, 0.5, 0.5], ["Ga", "1c", 0.5, 0.5, 0]], "relaxed_in": "r²SCAN", "starting_structure": "a calculated one from the Alexandria database"}, "ground_state": {"method": "r²SCAN", "program": "our DFT code", "energy_above_hull_meV_per_atom": 30, "magnetic_order": "antiferromagnetic"}, "run_times": {"this_property": ["Our DFT code, r²SCAN single point with Bader charges (8 atoms, 720 k-points, spin-polarised): 47 s on 4 vCPUs (AMD EPYC)."]}}